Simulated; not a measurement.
{"formula": "LaCuGa2", "space_group": "Cmcm", "property": "plasma frequency and Fermi velocity", "method": {"name": "r²SCAN", "program": "The DFT code and BoltzTraP2 26.3.1", "known_error": "In our tests on 28 metals, its plasma frequencies missed the measured ones by 13% in the median and were mostly too high, most of all in the magnets Fe and FeSn, at 1.7 and 2.6 times the measured."}, "notes": ["BoltzTraP2 interpolated the bands from 1540 irreducible k-points. The sums over the Fermi surface are at 300 K, without spin–orbit coupling. The plasma frequency is Drude's, unscreened. All electrons are taken to have one mean free path λ, which isn't calculated. Correlations that make electrons heavier are left out."], "values": {"plasma_frequency_eV": 2.98, "rms_fermi_velocity_1e5_m_per_s": 4.53, "resistivity_times_mean_free_path_1e-16_ohm_m2": 28.5, "lowest_plasma_frequency_eV": 2.7, "highest_plasma_frequency_eV": 3.24, "resistivity_times_mean_free_path_along_best_axis_1e-16_ohm_m2": 26.2, "resistivity_times_mean_free_path_along_worst_axis_1e-16_ohm_m2": 32.6}, "structure": {"cell": {"a": 4.59, "b": 10.34, "c": 6.615}, "sites": [["La", "4c", 0, 0.0986, 0.25], ["Cu", "4c", 0, 0.7978, 0.25], ["Ga", "8f", 0, 0.3767, 0.057]], "relaxed_in": "r²SCAN", "starting_structure": "a calculated one from the Alexandria database"}, "ground_state": {"method": "r²SCAN", "program": "dft", "energy_above_hull_meV_per_atom": 109, "magnetic_order": "none"}, "notes_on_the_results": {"notes": ["The plasma frequency is 3.24 eV along c, 2.97 along b and 2.70 along a, with a root mean square of 2.98. On their own k-mesh, these sums have 0.32 states per eV and atom at the Fermi level.", "The resistivity times λ is 26.2 × 10⁻¹⁶ Ω m² along c, 27.5 along b and 32.6 along a, with a harmonic mean of 28.5.", "The remaining notes are on the crystal's structure and ground state.", "Another structure of this formula, one from OQMD in space group Cmmm, lies 69 meV per atom below the crystal."]}, "run_times": {"this_property": ["r²SCAN single point with band energies (8 atoms, 300 k-points, bands at 90 k-points): 21 s on 4 vCPUs (Intel Xeon).", "r²SCAN single point with band energies, 6 runs (8 atoms, 300 k-points): from 7 s (bands at 240 k-points) to 35 s (bands at 1,540 k-points) on 16 vCPUs, summing to 2.3 min.", "BoltzTraP2, band interpolation and Boltzmann transport, 4 runs (8 atoms, 4 bands): from 4 s (90 irreducible k-points) to 20 s (1,540 irreducible k-points) on 4 vCPUs, summing to 35 s.", "Together these used 41 vCPU-minutes."]}}